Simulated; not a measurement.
{"formula": "VCoRu2", "space_group": "P4/mmm", "property": "altermagnetism and spin splitting", "method": {"name": "r²SCAN", "program": "dft", "known_error": "Its classing of a given order agreed with a second analysis for all 137 antiferromagnets in our tests, so it is as sure as the calculated order and structure."}, "notes": ["The remaining notes are on the crystal's structure and ground state.", "r²SCAN puts the magnetic metals Cr, Fe and Co too low in energy beside many of their compounds, so one that has been made can seem unstable, most of all where that element is among its competing phases.", "r²SCAN can give a metal moments that are too large, or that the real one lacks, and can choose the wrong order."], "caution": "The crystal's structure or ground state is in some doubt; see the notes after the results.", "structure": {"cell": {"a": 3.746, "c": 3.604}, "sites": [["V", "1a", 0, 0, 0], ["Co", "1c", 0.5, 0.5, 0], ["Ru", "2e", 0, 0.5, 0.5]], "relaxed_in": "r²SCAN", "starting_structure": "a calculated one from the Alexandria database"}, "values": {"is_altermagnet": false, "largest_spin_moment_within_a_sphere_μB": 1.34}, "ground_state": {"method": "r²SCAN", "program": "dft", "energy_above_hull_meV_per_atom": 117, "magnetic_order": "antiferromagnetic"}, "notes_on_the_results": {"notes": ["In the calculated order, spins are parallel out to 3.60 Å, and opposed in half of the Co–Co pairs at 3.75 Å and in half at 5.20 Å. The real crystal's pattern can be another.", "It isn't an altermagnet, since a translation takes one spin's atoms to the other's, which makes the two spins' bands the same at every k-point. None of the orders that were searched is one.", "The remaining notes are on the crystal's structure and ground state.", "Another structure of this formula, one built by analogy in space group Fm-3m, lies 20 meV per atom below the crystal.", "In its magnetic order, a distortion strains the crystal by up to 0.6%, which is averaged out in the structure that is given."]}}